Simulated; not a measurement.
{"formula": "Ba5Cr3O13", "space_group": "P2_1", "property": "relaxed structure and formation energy", "method": {"name": "r²SCAN+U (U = 1 eV on Cr)", "program": "dft", "known_error": "On oxides and halides with a U in our tests, it missed measured formation enthalpies by 0.03 eV per atom and volumes by 1% on average. Its competing phases and elements may have used any of our builds. Put on one zero, their energies agreed within 0.13 meV per atom in nine of ten, but about one magnetic run in fifty ended in another state."}, "notes": ["A learned potential took the relaxation's first steps, and DFT finished it. No distortion of lower symmetry was looked for, except any that an order of spins or orbitals brings, so the crystal may be unstable against one.", "The hull is built from a list of measured and predicted phases of these elements, in the same method. Most of those were relaxed by a learned potential and then loosely by DFT, which in a few left the potential's cell as it was.", "The energies of the metals with a U, and of O₂, F₂ and Cl₂, each have a shift that is fitted to measured formation enthalpies.", "A label such as Ba1 counts that element's sites, in the structure's order.", "The formation energy is relative to bcc Ba, Cr's fitted energy and O₂'s fitted energy.", "r²SCAN+U can choose the wrong magnetic order, or give one to a crystal that really has none."], "caution": "Some of these results are doubtful; see the notes after them.", "values": {"formation_energy_eV_per_atom": -2.645, "energy_above_hull_meV_per_atom": 5, "band_gap_eV": 0.22, "gap_is_direct": false, "least_direct_gap_eV": 0.24, "density_g_per_cm3": 4.71, "volume_Å3_per_atom": 17.63, "magnetic_order": "ferromagnetic", "kind_of_order_is_decided_in_this_method": false, "net_moment_μB_per_formula_unit": 2.0, "dimensions_of_bonding": 3, "is_polar": true, "nearest_neighbours_Å": {"Cr–O": 1.64, "Ba–O": 2.38}, "neighbours": {"Ba1, Ba2 and Ba3": "7 O (1 at 2.38 to 2.43 and 6 at 2.75 to 3.05 Å) [more O from 3.56 Å]", "Ba4": "9 O at 2.67 to 3.07 Å", "Ba5": "9 O at 2.68 to 3.14 Å", "Cr1 and Cr2": "4 O at 1.69 to 1.71 Å [CrO₄ tetrahedron, angles 105 to 115°]", "Cr3": "4 O (3 at 1.64 and 1 at 1.65 Å) [CrO₄ tetrahedron]", "O1": "3 Ba (1 at 2.38, 1 at 2.42 and 1 at 2.43 Å)", "O2, O3, O5, O6, O7, O8, O9, O10, O11 and O13": "1 Cr at 1.64 to 1.71 Å and 3 Ba at 2.68 to 3.14 Å", "O4 and O12": "1 Cr at 1.70 Å and 3 Ba at 2.67 to 2.78 Å"}, "shortest_distances_of_other_pairs_Å": {"Ba–Cr": 3.46, "Ba–Ba": 3.93}, "lowest_mixture_of_other_formulas": [{"formula": "Ba3Cr2O8", "space_group": "C2", "share_of_atoms": 0.929, "formation_energy_eV_per_atom": -2.686, "structure_is_from": "the Materials Project"}, {"formula": "BaO2", "space_group": "I4/mmm", "share_of_atoms": 0.071, "formation_energy_eV_per_atom": -2.186, "structure_is_from": "the Materials Project"}], "energy_above_that_mixture_meV_per_atom": 5}, "structure": {"cell": {"a": 10.383, "b": 7.91, "c": 10.373, "beta": 119.63}, "sites": [["Ba", "2a", 0.012, 0.0001, 0.2397], ["Ba", "2a", 0.2246, 0, 0.9778], ["Ba", "2a", 0.2308, 0.5027, 0.2138], ["Ba", "2a", 0.3265, 0.2509, 0.6705], ["Ba", "2a", 0.3273, 0.7537, 0.6729], ["Cr", "2a", 0.0395, 0.4993, 0.4076], ["Cr", "2a", 0.375, 0.4991, 0.9666], ["Cr", "2a", 0.4087, 0.0017, 0.3727], ["O", "2a", 0.0054, 0.9755, 0.003], ["O", "2a", 0.0926, 0.6727, 0.3497], ["O", "2a", 0.1037, 0.3252, 0.3631], ["O", "2a", 0.1297, 0.5011, 0.5959], ["O", "2a", 0.1492, 0.0006, 0.6703], ["O", "2a", 0.2637, 0.6724, 0.9139], ["O", "2a", 0.2662, 0.325, 0.9065], ["O", "2a", 0.3362, 0.9996, 0.483], ["O", "2a", 0.3519, 0.1689, 0.2649], ["O", "2a", 0.359, 0.8321, 0.2682], ["O", "2a", 0.4093, 0.5059, 0.5309], ["O", "2a", 0.4669, 0.5004, 0.8689], ["O", "2a", 0.4851, 0.5016, 0.1545]], "relaxed_in": "r²SCAN+U (U = 1 eV on Cr)", "before_relaxation": {"source": "a calculated one from the Alexandria database", "space_group": "P2_1", "cell": {"a": 10.559, "b": 8.007, "c": 10.561, "beta": 119.62}, "sites": [["Ba", "2a", 0.0086, 0, 0.2376], ["Ba", "2a", 0.2264, 0.0005, 0.9797], ["Ba", "2a", 0.2305, 0.5014, 0.2172], ["Ba", "2a", 0.3256, 0.2504, 0.6718], ["Ba", "2a", 0.3258, 0.7529, 0.6736], ["Cr", "2a", 0.0388, 0.4994, 0.4068], ["Cr", "2a", 0.3751, 0.5, 0.9672], ["Cr", "2a", 0.4071, 0.0011, 0.3724], ["O", "2a", 0.0051, 0.9886, 0.0023], ["O", "2a", 0.0945, 0.6747, 0.3528], ["O", "2a", 0.1021, 0.3238, 0.3617], ["O", "2a", 0.1293, 0.5006, 0.5951], ["O", "2a", 0.1506, 0.0009, 0.6748], ["O", "2a", 0.2648, 0.6753, 0.911], ["O", "2a", 0.266, 0.3244, 0.9081], ["O", "2a", 0.3357, 0.9995, 0.4831], ["O", "2a", 0.3506, 0.1689, 0.2652], ["O", "2a", 0.3559, 0.8314, 0.2676], ["O", "2a", 0.4112, 0.5046, 0.5326], ["O", "2a", 0.4657, 0.5011, 0.8683], ["O", "2a", 0.4817, 0.5012, 0.1555]]}}, "notes_on_the_results": {"notes": ["Through their 7 O, Ba1 to Ba3 each share edges with 4 Ba and 1 Cr, and corners with 6 Ba and 4 Cr. Through their 9 O, Ba4 and Ba5 each share faces with 2 Ba, edges with 6 Ba and 3 Cr, and corners with 3 Cr. Through its 4 O, each Cr shares edges with 3 Ba, and corners with 6 Ba.", "Another structure of this formula, one from Alexandria in space group P2_1/m, is level with the crystal, and has nearly the same volume.", "The magnetic order is undecided, since the lowest states are too close to rank with confidence.", "Occupations of the d shells' natural orbitals, out of 1 for each spin, with U = 1 eV on Cr: Cr1, majority 0.95, 0.43 × 2, 0.42, 0.38 and minority 0.39, 0.38, 0.37, 0.34, 0.27; Cr2, majority 0.96, 0.43, 0.42 × 2, 0.38 and minority 0.39, 0.38, 0.37, 0.34, 0.27; Cr3, majority 0.45 × 2, 0.44 × 3 and minority 0.45, 0.44 × 2, 0.42 × 2.", "The electrons with a U may settle in several states, and this is the lowest that a search found in this cell.", "The band gap is indirect, from the zone-boundary point k = (0, 0, 0.5) to a point near k = (0.5, 0.34, −0.5). Both edges of the gap belong to the majority spin. The least direct gap within one spin lies at the zone-boundary point k = (0.5, 0, −0.5). Here k is in the reciprocal axes of the conventional cell.", "In our tests on oxides of tetravalent or pentavalent Cr, so narrow a gap in r²SCAN with a U was typically a quarter of HSE06's. So it may be several times too narrow, though the only one that we could set against measurement was too wide."]}, "run_times": {"relaxation_and_ground_state": ["The learned potential PET-OMat, first guess at the structure, which DFT may not use (42 atoms): 14 s on 4 vCPUs (AMD EPYC).", "r²SCAN+U single point, 30 runs: from 12 s (42 atoms, 8 k-points, spin-polarised, light settings) to 1.9 min (42 atoms, 36 k-points, spin-polarised, light settings) on 16 vCPUs, summing to 31 min.", "r²SCAN+U search for the lowest filling of the orbitals (42 atoms, 6 k-points, spin-polarised, light settings): 6.8 min on 16 vCPUs (AMD EPYC).", "r²SCAN+U search for the lowest filling of the orbitals (42 atoms, 6 k-points, spin-polarised, light settings): 1.7 min on 4 vCPUs (AMD EPYC).", "r²SCAN+U relaxation (42 atoms, 36 k-points, spin-polarised, 12 steps): 3.5 min on 16 vCPUs (AMD EPYC).", "r²SCAN+U single point with band energies, 2 runs (42 atoms, 60 k-points, spin-polarised): 1.9 min (bands at 87 k-points) and 2.6 min (bands at 54 k-points) on 16 vCPUs (AMD EPYC).", "Together these used 12 vCPU-hours."]}}